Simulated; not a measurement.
{"formula": "ZrFeZn", "space_group": "Imma", "property": "magnetocrystalline anisotropy and orbital moments", "method": {"name": "r²SCAN with spin–orbit coupling, in the projected form, by second variation, summed by tetrahedra, without the spins' canting", "program": "dft", "known_error": "On 20 ferromagnetic metals in our tests, given their measured structures and orders, it had the measured easy direction for 16 and the anisotropy constant within a factor of two for 10, but another order can reverse its sign. r²SCAN has no unique form for spins that can tilt. On 60 random magnets with small cells, in the DFT code but with smearing, older PAW data and coarser k-meshes, the spin–orbit part in its multicollinear form, which we trust less, differed from the projected form's by a median of 21%, and had the other sign for 6."}, "notes": ["The anisotropy field is 2K/M, the magnetic hardness is √(K/μ₀M²), and the bound on the energy product is for a coercivity as large as that field.", "The anisotropy is for 0 K, and includes the dipolar energy. We haven't tested the orbital moments against measurements.", "The remaining notes are on the crystal's structure and ground state.", "r²SCAN puts the magnetic metals Cr, Fe and Co too low in energy beside many of their compounds, so one that has been made can seem unstable, most of all where that element is among its competing phases.", "r²SCAN can give a metal moments that are too large, or that the real one lacks, and can choose the wrong order."], "structure": {"cell": {"a": 5.062, "b": 5.127, "c": 7.315}, "sites": [["Zr", "4e", 0, 0.25, 0.621], ["Fe", "4c", 0.25, 0.25, 0.25], ["Zn", "4a", 0, 0, 0]], "relaxed_in": "r²SCAN", "starting_structure": "a calculated one from the Alexandria database"}, "values": {"anisotropy_constant_MJ_per_m3": 0.2, "anisotropy_energy_meV_per_magnetic_atom": 0.06, "easy_axis": "b", "hard_axis": "a", "direction_is_clear_of_the_k_point_error": true, "anisotropy_field_T": 1.5, "magnetic_hardness_parameter": 1.47, "bound_on_the_energy_product_kJ_per_m3": 24, "spin_magnetisation_T": 0.35, "orbital_moments_μB": {"spins along b": {"Zr": -0.017, "Fe": 0.051}, "spins along c": {"Zr": -0.021, "Fe": 0.052}}}, "ground_state": {"method": "r²SCAN", "program": "dft", "energy_above_hull_meV_per_atom": 106, "magnetic_order": "ferrimagnetic"}, "notes_on_the_results": {"notes": ["Spin–orbit coupling is added to the collinear state by second variation. In r²SCAN the spin moments within atomic spheres are Zr −0.64, Fe 2.62, Zn −0.04 μB. The magnetic atoms are taken to be those of Fe.", "The easiest direction is b. Spins along c cost 0.060 meV per magnetic atom more, and along a, the hardest, 0.471. The barrier between the first two is K = 0.204 MJ/m³, to within about 0.022 from the k-points and how they are summed.", "In meV per magnetic atom, the energy along c less that along b is made of +0.070 from spin–orbit coupling in second variation with smearing, +0.000 from removing the smearing and −0.009 from the dipolar fields between the atoms (without a sample's shape). Half the change in each element's spin–orbit energy is Zr +0.051, Fe +0.052, Zn −0.032. That splits what two elements cause together equally between them, and would add up to the first part if second order were exact.", "Orbital moments are means over a site's atoms, projected on orthogonalised (Löwdin) atomic orbitals, in second variation, and positive where parallel to the atom's spin.", "The dipolar part is summed over the spin density of the run without spin–orbit coupling. It leaves out each atom's field on itself, taking an atom to be all the points that lie nearest to it. With touching spheres as the atoms, it would be −0.010 meV per magnetic atom, in place of −0.009.", "In its projected form, r²SCAN sees the spin density only along the direction that is being tested, so a tilt of the spins away from that direction has no exchange field. Symmetry lets the spins cant when they lie along some of these directions. The projected form leaves out the energy of that canting, which can exceed the whole anisotropy, and reverse its sign.", "The finest k-mesh has 3,456 points. The directions' energies are summed on it by tetrahedra, which have no smearing but converge more slowly with the k-mesh. The density, the spin and orbital moments and the elements' shares have a Gaussian smearing of 0.1 eV. The PAW data and the cutoff, of 561 eV, are the defaults of the DFT code."]}, "run_times": {"this_property": ["r²SCAN single point (6 atoms, 432 k-points, spin-polarised): 18 s on 4 vCPUs (Intel Xeon).", "NumPy and SciPy, dipolar sum over the spin density: 2 s on 4 vCPUs (Intel Xeon).", "r²SCAN single point with force-theorem magnetic anisotropy, continued from the converged state (6 atoms, 432 k-points, 3,456-point k-mesh for the non-self-consistent bands, spin-polarised): 2.4 min on 4 vCPUs (Intel Xeon).", "Together these used 11 vCPU-minutes."]}}